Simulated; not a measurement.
{"formula": "Mg30NiNbO32", "space_group": "P4/mmm", "property": "magnetic ground state among collinear orders", "method": {"name": "r²SCAN+U (U = 2.4 eV on Ni)", "program": "dft", "known_error": "On oxides and halides with a U in our tests, it told rightly whether a magnet has a net moment or is an antiferromagnet in 158 of 184, missed measured ordered moments by 0.3 μB on average, and gave an order to 10 of 11 that really have none. Its competing phases and elements may have used any of our builds. Put on one zero, their energies agreed within 0.13 meV per atom in nine of ten, but about one magnetic run in fifty ended in another state."}, "notes": ["The moments are spins alone, and a site's is that within a sphere whose radius is about 0.4 of its atom's shortest bond. That holds only a third to three quarters of a 4d or 5d ion's spin.", "A label such as O1 counts that element's sites, in the structure's order."], "caution": "Some of these results are doubtful; see the notes after them.", "values": {"magnetic_order": "ferrimagnetic", "kind_of_order_is_decided_in_this_method": false, "net_moment_μB_per_formula_unit": 1.0, "magnetisation_T": 0.019, "site_moments_μB": {"Ni": -1.69, "Nb": 1.43, "O1": -0.04, "O2": 0.04, "O5": -0.04, "O7": 0.04}, "list_of_orders": [{"order": "spins opposed in all of the Nb–Ni pairs at 5.97 Å and all of the Ni–Ni pairs at 8.44 Å", "energy_meV_per_magnetic_atom": -1.4}, {"order": "the ground state's order (spins opposed in all of the Nb–Ni pairs at 5.97 Å and none of the Ni–Ni pairs at 8.44 Å)", "energy_meV_per_magnetic_atom": -1.3}, {"order": "spins opposed in half of the Nb–Ni pairs at 5.97 Å and all of the Ni–Ni pairs at 8.44 Å", "energy_meV_per_magnetic_atom": -0.7}, {"order": "parallel spins", "energy_meV_per_magnetic_atom": 0}]}, "structure": {"cell": {"a": 8.444, "c": 8.445}, "sites": [["Mg", "1a", 0, 0, 0], ["Mg", "1c", 0.5, 0.5, 0], ["Mg", "2e", 0, 0.5, 0.5], ["Mg", "2f", 0, 0.5, 0], ["Mg", "4j", 0.2497, 0.2497, 0], ["Mg", "4k", 0.2474, 0.2474, 0.5], ["Mg", "8s", 0.2493, 0, 0.2504], ["Mg", "8t", 0.2479, 0.5, 0.2481], ["Ni", "1b", 0, 0, 0.5], ["Nb", "1d", 0.5, 0.5, 0.5], ["O", "2g", 0, 0, 0.2484], ["O", "2h", 0.5, 0.5, 0.2375], ["O", "4i", 0, 0.5, 0.2485], ["O", "4l", 0.2494, 0, 0], ["O", "4m", 0.2495, 0, 0.5], ["O", "4n", 0.2483, 0.5, 0], ["O", "4o", 0.2374, 0.5, 0.5], ["O", "8r", 0.25, 0.25, 0.2504]], "relaxed_in": "r²SCAN+U (U = 2.4 eV on Ni)", "starting_structure": "a calculated one from the Alexandria database"}, "ground_state": {"method": "r²SCAN+U", "program": "dft", "energy_above_hull_meV_per_atom": 74}, "notes_on_the_results": {"notes": ["By their coarse meshes of k-points, the list's energies can be several meV off.", "The lowest calculated mixture of competing phases rests on the fitted energy of Ni, with which that metal's compounds are usually off by 0.1 eV for each of its atoms, and seldom by over 0.3. Alloys and other metal-rich compounds of Ni are left out in r²SCAN+U, and one of them might lower the mixture.", "The magnetic order is undecided, since the lowest states are too close to rank with confidence. One of them has opposed spins and no net moment, and the values are for another. Spins are opposed in all of the Nb–Ni pairs at 5.97 Å and in none of the Nb–Nb pairs at 8.44 Å.", "This is the lowest state found from seven collinear starts. The list's distances and energies, per Ni or Nb atom, are from rougher runs with fewer k-points, on the structure relaxed from parallel spins. With the full k-points, and relaxed only where that promised a gain, this state lies 1.3 meV per Ni or Nb atom below parallel spins. Relaxing this order promised next to no gain, so its structure is the one to which the parallel start relaxed. The list leaves out further states, from −0.7 up.", "The crystal has moments on Nb, which has no U, and in our tests on such compounds the gap in r²SCAN+U was typically a third of HSE06's."]}}